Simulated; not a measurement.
{"formula": "Ta2VMn", "space_group": "P4/mmm", "property": "magnetocrystalline anisotropy and orbital moments", "method": {"name": "r²SCAN with spin–orbit coupling, in the projected form, by second variation, summed by tetrahedra", "program": "dft", "known_error": "On 20 ferromagnetic metals in our tests, given their measured structures and orders, it had the measured easy direction for 16 and the anisotropy constant within a factor of two for 10, but another order can reverse its sign. r²SCAN has no unique form for spins that can tilt. On 60 random magnets with small cells, in the DFT code but with smearing, older PAW data and coarser k-meshes, the spin–orbit part in its multicollinear form, which we trust less, differed from the projected form's by a median of 21%, and had the other sign for 6. In the projected form, second variation came within 10% of self-consistent runs for 56 of the 58 of those that had both."}, "notes": ["In the calculated order, spins are opposed in all of the V–V pairs at 3.08 Å and in none at 4.35 Å. The real crystal's pattern can be another.", "With so heavy an element, second variation can be a third off a self-consistent result.", "The anisotropy is for 0 K, and includes the dipolar energy. We haven't tested the orbital moments against measurements.", "The remaining notes are on the crystal's structure and ground state.", "r²SCAN can give a metal moments that are too large, or that the real one lacks, and can choose the wrong order."], "structure": {"cell": {"a": 3.077, "c": 6.344}, "sites": [["Ta", "2g", 0, 0, 0.262], ["V", "1c", 0.5, 0.5, 0], ["Mn", "1d", 0.5, 0.5, 0.5]], "relaxed_in": "r²SCAN", "starting_structure": "a calculated one from the Alexandria database"}, "values": {"anisotropy_constant_MJ_per_m3": -0.99, "anisotropy_energy_meV_per_magnetic_atom": -0.37, "easy_plane_at_right_angles_to": "c", "direction_is_clear_of_the_k_point_error": true, "orbital_moments_μB": {"spins along c": {"V": -0.088, "Mn": -0.014}, "spins along a": {"V": -0.079, "Mn": -0.005}}}, "ground_state": {"method": "r²SCAN", "program": "dft", "energy_above_hull_meV_per_atom": 82, "magnetic_order": "antiferromagnetic"}, "notes_on_the_results": {"notes": ["Spin–orbit coupling is added to the collinear state by second variation. In r²SCAN the spin moments within atomic spheres are V ±0.91, Mn ±0.11 μB.", "The spins lie in the plane at right angles to c. Along c they cost 0.372 meV per magnetic atom more, so K = −0.99 MJ/m³, to within about 0.09 from the k-points and how they are summed.", "In meV per magnetic atom, the energy along a less that along c is made of −0.311 from spin–orbit coupling in second variation with smearing, −0.066 from removing the smearing and +0.005 from the dipolar fields between the atoms (without a sample's shape). Half the change in each element's spin–orbit energy is Ta −0.396, V +0.045, Mn −0.001. That splits what two elements cause together equally between them, and would add up to the first part if second order were exact.", "Orbital moments are means over a site's atoms, projected on orthogonalised (Löwdin) atomic orbitals, in second variation, and positive where parallel to the atom's spin.", "The dipolar part is summed over the spin density of the run without spin–orbit coupling. It leaves out each atom's field on itself, taking an atom to be all the points that lie nearest to it.", "In its projected form, r²SCAN sees the spin density only along the direction that is being tested, so a tilt of the spins away from that direction has no exchange field.", "The finest k-mesh has 11,664 points. The directions' energies are summed on it by tetrahedra, which have no smearing but converge more slowly with the k-mesh. The density, the spin and orbital moments and the elements' shares have a Gaussian smearing of 0.1 eV. The PAW data and the cutoff, of 528 eV, are the defaults of the DFT code."]}, "run_times": {"this_property": ["r²SCAN single point (8 atoms, 432 k-points, spin-polarised): 32 s on 4 vCPUs (Intel Xeon).", "NumPy and SciPy, dipolar sum over the spin density: 4 s on 4 vCPUs (Intel Xeon).", "r²SCAN single point with force-theorem magnetic anisotropy, continued from the converged state, 2 runs (8 atoms, 432 k-points, spin-polarised): 4.5 min (3,456-point k-mesh for the non-self-consistent bands) and 9.9 min (11,664-point k-mesh for the non-self-consistent bands) on 4 vCPUs (Intel Xeon).", "Together these used 60 vCPU-minutes."]}}